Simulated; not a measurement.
{"material": "amorphous Ge₂₅Sb₁₈S₅₇", "nominal_atomic_percent": {"Ge": 25.0, "S": 57.0, "Sb": 18.0}, "how_its_cells_were_made": "A learned potential (a NEP) cooled 6 melts of about 100 atoms (starting temperature 1200 K) at 0.7 K/ps, under 0.3 GPa, and another, PET-MAD, annealed them. VASP, in r²SCAN+rVV10 without spin, then relaxed each glass's atoms and volume at 0 K. The melts were cooled under a load, which was chosen to bring six trial glasses near their measured densities. So fast a quench leaves more disorder than a real glass has, and the composition may really crystallise or unmix.", "cell": "Number 2 of 6. One cell's values scatter about the glass's.", "atoms_in_the_cell": {"Ge": 25, "S": 57, "Sb": 18}, "structure": {"method": "A learned potential's quench, last relaxed in r²SCAN+rVV10 by our DFT code.", "cubic_cell_side_angstrom": 13.975, "positions_angstrom": {"Ge": [[11.41, 6.11, 12.12], [9.5, 13.35, 8.12], [4.6, 8.57, 11.47], [6.18, 11.99, 6.86], [6.28, 0.06, 9.49], [11.22, 3.14, 1.41], [8.69, 12.07, 11.34], [7.71, 6.33, 11.47], [6.46, 2.88, 2.78], [4.33, 2.11, 11.84], [8.91, 4.06, 8.9], [5.29, 11.22, 3.61], [2.22, 11.29, 8.77], [1.08, 7.2, 3.83], [9.3, 5.11, 3.43], [9.44, 1.02, 2.53], [3.16, 13.85, 6.43], [7.05, 9.71, 9.24], [3.67, 7.07, 0.68], [5.98, 10.41, 0.02], [0.01, 8.22, 7.12], [9.68, 11.97, 0.56], [2.08, 9.05, 0.54], [12.61, 2.85, 12.2], [13.53, 4.9, 6.1]], "S": [[1.28, 12.97, 0.52], [11.8, 8.69, 7.06], [7.34, 4.86, 2.3], [11.43, 4.77, 6.84], [0.58, 6.12, 7.65], [0.44, 7.9, 1.88], [13.24, 6.02, 13.37], [1.9, 0.4, 3.95], [2.05, 11.83, 6.52], [5.21, 13.03, 4.91], [7.5, 0.05, 7.32], [0.62, 9.43, 12.78], [9.71, 11.28, 7.39], [13.36, 11.36, 3.06], [12.22, 7.36, 10.46], [6.25, 3.19, 11.65], [4.06, 9.47, 4.16], [7.94, 4.71, 6.63], [6.63, 8.09, 6.54], [6.93, 8.65, 11.5], [3.02, 6.14, 4.3], [9.5, 2.0, 0.54], [3.33, 2.04, 9.87], [6.16, 1.88, 0.86], [13.16, 2.7, 0.41], [9.08, 6.29, 9.55], [10.76, 3.98, 11.76], [0.4, 3.45, 11.0], [7.3, 10.29, 3.59], [4.65, 11.91, 1.56], [11.21, 0.48, 7.27], [0.46, 0.47, 8.7], [2.92, 2.87, 13.41], [13.37, 5.72, 4.06], [4.02, 10.33, 12.69], [6.62, 11.82, 10.43], [12.2, 0.83, 11.39], [8.14, 13.02, 13.33], [5.74, 8.17, 1.0], [7.82, 1.54, 4.0], [5.47, 5.88, 9.55], [4.74, 2.98, 4.18], [9.62, 7.03, 13.01], [4.5, 13.97, 12.63], [4.56, 12.95, 8.29], [11.63, 11.94, 13.52], [9.25, 9.83, 0.87], [11.31, 2.0, 3.37], [3.9, 6.67, 12.39], [9.27, 7.22, 4.12], [0.71, 3.0, 6.12], [12.02, 11.27, 10.16], [9.7, 12.81, 2.67], [0.63, 9.44, 8.84], [10.88, 5.26, 1.79], [1.07, 8.89, 5.29], [9.33, 13.96, 10.25]], "Sb": [[1.31, 1.09, 10.96], [8.88, 7.05, 6.64], [3.83, 0.96, 0.82], [12.22, 11.06, 7.73], [12.44, 1.84, 9.03], [13.06, 13.37, 1.67], [10.14, 9.84, 10.71], [6.09, 8.11, 3.55], [9.79, 3.37, 5.49], [4.66, 6.83, 7.48], [0.81, 2.63, 3.67], [11.18, 9.34, 13.37], [3.19, 4.26, 2.72], [2.1, 11.29, 2.14], [0.49, 7.27, 11.58], [6.22, 3.54, 9.23], [13.65, 13.37, 4.54], [4.29, 9.31, 8.93]]}}, "density": {"method": "The volume that VASP's r²SCAN+rVV10 gave after the learned potential's quench.", "known_error": "It was about 4% under the measured density in 32 chalcogenide glasses and films.", "g_per_cm3": 3.55}, "thermal_conductivity": {"method": "Calculated by the harmonic theory of Allen and Feldman, in r²SCAN+rVV10 without spin, by our plane-wave PAW DFT code. That relaxed the cell's atoms again at its volume, to 0.003 eV/Å, and found its force constants by perturbation theory, at 300 eV and Γ. They were interpolated to 4×4×4 wavevectors, with the long-ranged forces of the Born charges. A mode's diffusivity sums its couplings to the others by the heat flux, and we gave that sum's delta function a Gaussian's standard deviation of 0.54 meV, which is four spacings of the lower half of the modes. The modes have Bose–Einstein statistics, and the structure is frozen at every temperature. Anharmonicity, the long free paths of sound waves, any electrons' heat and a film's interfaces are left out.", "known_error": "It usually reads low, and it failed its check on changes. For about 35 chalcogenide glasses and films at room temperature, it gave a median of about 0.75 of the measured value, and 0.6 to 1.15 for eight in ten. Most bulk selenides read about 0.7, as did Ge₂Sb₂Te₅, the best-measured film, while one laboratory's films and two Te-rich glasses mostly read high. It followed the changes among bulk Ge–Ga–Se glasses, but among like tellurides it did worse than assuming none. Other temperatures are unchecked, and many such glasses soften or crystallise below 600 K.", "at_300_k_w_per_m_k": 0.187, "along_x_y_and_z_at_300_k_w_per_m_k": [0.207, 0.174, 0.181], "by_temperature_w_per_m_k": {"100 K": 0.153, "150 K": 0.17, "200 K": 0.179, "250 K": 0.184, "300 K": 0.187, "400 K": 0.191, "500 K": 0.192, "600 K": 0.193}}, "dielectric_response": {"method": "Perturbation theory in r²SCAN+rVV10 by our DFT code, on one shifted k-point, with the ions' part from the harmonic modes at Γ. One soft mode can dominate that part in a cell.", "known_error": "These weren't checked against measurements, and defect levels in a quenched cell's gap can inflate them. In 99 chalcogenide cells the electronic constant was a median 6% above that of a method in VASP, and the static one 9%.", "electronic_dielectric_constant": 7.03, "static_dielectric_constant": 13.5, "mean_born_charges_e": {"Ge": 2.41, "S": -1.77, "Sb": 2.25}}, "run_times": ["r²SCAN+rVV10 relaxation, perturbation theory with a field and Allen–Feldman sums in our DFT code (100 atoms): 611 s on 16 vCPUs (AMD EPYC)."]}